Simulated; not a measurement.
{"formula": "Ba4Nb2TcO12", "space_group": "R3m", "property": "band gap", "method": {"name": "HSE06, without phonons or spin–orbit coupling", "program": "dft", "known_error": "In our one test on a magnet of a 4d or 5d metal HSE06's gap was about 2 eV wider than the measured one, and in 44 magnetic insulators of 3d metals it missed by 0.7 eV on average."}, "notes": ["The least direct gap is taken within one spin.", "HSE06's band edges were sought on its k-mesh, at points where the ground state's bands lie at or near their edges, and where its own levels pointed to a narrower gap. So a place that symmetry doesn't fix is usually taken from those bands, and is only rough.", "An atomic sphere holds only a third to three quarters of a 4d or 5d ion's spin.", "Coordinates of k are in the reciprocal axes of the conventional cell.", "The remaining notes are on the crystal's structure and ground state.", "r²SCAN can choose the wrong magnetic order, or give one to a crystal that really has none."], "caution": "Some of these results are doubtful; see the notes after them.", "structure": {"cell": {"a": 5.786, "c": 27.95}, "sites": [["Ba", "3a", 0, 0, 0], ["Ba", "3a", 0, 0, 0.1548], ["Ba", "3a", 0, 0, 0.4217], ["Ba", "3a", 0, 0, 0.5803], ["Nb", "3a", 0, 0, 0.2893], ["Nb", "3a", 0, 0, 0.7134], ["Tc", "3a", 0, 0, 0.8683], ["O", "9b", 0.1632, 0.8368, 0.3284], ["O", "9b", 0.1638, 0.8362, 0.7438], ["O", "9b", 0.1672, 0.8328, 0.9137], ["O", "9b", 0.1761, 0.8239, 0.5039]], "relaxed_in": "r²SCAN", "starting_structure": "a calculated one from the Open Quantum Materials Database"}, "values": {"band_gap_eV": 1.54, "gap_type": "indirect", "valence_top_at": "near k = (0.34, 0.33, 0.12)", "conduction_bottom_at": "zone-boundary point k = (0, 0, 1.5)", "least_direct_gap_eV": 1.6, "least_direct_gap_at": "near k = (0.36, 0, 1.16)", "sizes_of_the_largest_moments_within_atomic_spheres_μB": {"Tc": 0.45}}, "ground_state": {"method": "r²SCAN", "program": "dft", "energy_above_hull_meV_per_atom": 7, "band_gap_eV": 0.25, "magnetic_order": "ferromagnetic", "kind_of_order_is_decided_in_this_method": false}, "notes_on_the_results": {"notes": ["Both edges belong to the majority spin.", "HSE06 can hold up moments and open a false gap in a compound of a 4d or 5d metal that is really a metal, as many ruthenates and molybdates are.", "The remaining notes are on the crystal's structure and ground state.", "The magnetic order is undecided, since the lowest states are too close to rank with confidence."]}, "run_times": {"this_property": ["HSE06 single point with band energies, 5 runs (19 atoms, 36 k-points, spin-polarised): from 50 s (bands at 1 k-point) to 2.6 min (bands at 12 k-points) on 16 vCPUs, summing to 8.5 min."]}}